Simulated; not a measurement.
{"film": "amorphous In–Ga–Zn oxide (In:Ga:Zn = 2:1:1)", "defect": "one added O", "series": "Added O atoms in amorphous In–Ga–Zn oxide (In:Ga:Zn = 2:1:1), from site to site", "method": "Plane-wave PAW DFT in our DFT code, at the one k-point (¼, ¼, ¼) and at the film's own fixed lattice. r²SCAN found the structures, with the middle of a smooth cutoff at 330 eV in the searches and then at 540 eV. HSE06, DD-PBE0 and HISS are single points at those structures, at 510 eV. DD-PBE0 has 1/ε∞ = 0.267 of exact exchange, by the film's calculated ε∞, and HISS is a double range-separated hybrid. An even number of electrons was relaxed without spin, and then tested for a lower magnetic state in r²SCAN, but in the hybrids only at a peroxide's saddles with a narrow gap. \"HSE06, relaxed\" is no single point, but has each structure converged again in HSE06. At each charge DFT relaxed starting structures about the site. Where a first round of those gave a form of the wanted sort, with an even number of electrons, a learned potential proposed more. The lowest form of that sort was taken, which needn't be the lowest in the cell. Where hops were searched, it then settled, step by step, into any lower minimum that it reaches with its charge kept, either over less than 0.2 eV or, if that minimum is no hop away, by a way no higher than its lowest hop. The film wasn't annealed about it. At −2 the added O is an oxide ion like the rest, and is taken to be the one that is left over when all O are matched to the perfect film's sites by the least movement. At 0 two O are bonded, as a peroxide. The first starts lay within about 3.5 Å of the chosen O, and were followed wherever they relaxed to. The charge −1, which has one hole within 4.2 Å of the added O, was searched from their forms. A single hole counts as trapped if two atoms have at least 0.45 of its spin in r²SCAN, by Hirshfeld's moments. r²SCAN tends to spread a hole, and to distort the film too little about it. It may find none where a hybrid would, and the hybrids' single points may bind one too weakly. That, or a missed form, would make the correlation energy U too low. So a hole was also relaxed in HSE06 directly, with the metals pushed back from one O near the defect, and the spin set there. It began from r²SCAN's lowest minimum, or from the form with no hole, and r²SCAN's starts may include its result. In \"HSE06, relaxed\", levels and comparisons between sites take the lower of the two forms, unless that hole went over 4.2 Å away. Where it's over 0.1 eV the lower, those comparisons leave out the other methods' values that involve this charge, as a film's means always do. They leave out those values in every method where HSE06's hole didn't stay at the defect, and r²SCAN's lies over 0.2 eV above one that spread or went elsewhere. A formation energy has the Fermi level at the same method's conduction edge, counts O from ½O₂ at rest, and has Kumagai and Oba's correction for a charge's images. A level (q/q′) is the Fermi level at which those charges' lowest forms tie. Unless they say otherwise, levels are counted from the same method's conduction edge in the perfect cell, with its atoms at rest, so a positive one is in the band. The valence edge is that cell's highest filled level, and a level under it means that the holes would rather be in the band. Two charges' forms may lie at different places, and what is calculated from both then includes the energy of that move. The edges are from a 2×2×2 mesh through Γ. Electrons that spread over more than a quarter of the atoms are the band's, and give no value. Atoms' charges and spins, lengths and harmonic wavenumbers are r²SCAN's, the last with all but the defect's own atoms held. A free energy adds the ideal gases, those atoms' modes and an O₂'s spin states, less the chosen O's three modes for each O of the film that those atoms include or replace, and no other change in the film's vibrations or edges. To see whether the glass itself had relaxed, each of r²SCAN's forms was undone and relaxed, which can miss a gain. A form one hop away wasn't, and may include one. It's the end of a hop that was recorded, and others may end lower. In, Ga and Zn count as bonded to O, F or N within 2.65, 2.35 and 2.5 Å, and to Cl within 0.35 more. Two anions are bonded within 2.1 Å, or 2.3 with Cl. A metal's count of O leaves out an added O₂. Its bond to O is broken or made if it passes that length by 0.15 Å on both sides. Coordinates are in Å from the middle of the defect's anions, or from the O that has most of a lone hole, as are a form's distances to the chosen site and to other forms. The film's change leaves out any atom that is added or taken out, with its bonds.", "film's_making": "The film is modelled by 8 cubic, periodic and stoichiometric cells of 171 atoms, with no surface and no hydrogen of their own. A learned potential cooled each from a melt, at 10 K/ps from 1,900 to 700 K, at no pressure. r²SCAN relaxed the cells to zero pressure, though a cube keeps a shear stress of about 1 GPa, and aged them: it put a vacancy (neutral, and +2) or a proton at each O, or a hydride beside each metal atom, relaxed, undid that and relaxed again, and kept any form that was over 0.04 eV lower with no O–O or metal–metal bond. A wider search can still find lower ones. A sputtered or ALD film isn't made so, and its structure may differ.", "known_errors": "At 30 sites of ten such defects in three compositions, r²SCAN's search was repeated with up to twice the starts and other random shakes. Of their 55 forms, 51 kept their energy within 0.05 eV. The other four differed by 0.3 to 0.5 eV (20 to 35% of r²SCAN's mean gap), two each way, so a search can miss a lower form. In cells four times as large, relaxed again in r²SCAN at the lower cutoff and with no new search, 55 formation energies moved by 0.13 eV, and 39 levels by 0.12 (root mean squares; both about 9% of that gap). Those of charged added O, of two holes and of two trapped electrons moved by up to 0.5. At the same structures, 16 r²SCAN levels differed in VASP by 0.04 eV, and 47 formation energies by 0.08 (root mean squares; 3 and 6% of that gap). From each method's conduction edge, 27 two-electron levels of added O, and of N, F or Cl in an O's place, lay on average 0.60 eV higher in r²SCAN than in the RPA with G₀W₀'s edge, and 0.42 higher in HSE06 (20 and 14% of G₀W₀'s gap). DD-PBE0's and HISS's differed from the RPA's by 2 and 4% of it (root mean squares).", "lab_check": "No energy or level of this defect in an amorphous film was compared with a measurement, so those and their trends with composition are unchecked. We found no sound measured energy of a peroxide of In, Ga or Zn. In crystals, the enthalpies of making Li₂O₂, SrO₂ and BaO₂ from their metals' oxides and O₂ were compared with measured ones, at 298 K and with r²SCAN's harmonic modes. HSE06's were too high by 0.29 eV for each added O (a root mean square; 49% of their size), which misses our bar of 0.2 eV, DD-PBE0's by 49%, HISS's by 41% and r²SCAN's by 27%. HSE06's changes between metals were off by 17% of the measured changes, within our bar of 50%. HSE06's gap of amorphous InGaZnO₄ is 21% under measured ones, and DD-PBE0's and HISS's are 8 to 9% over.", "cell": {"atoms": "In36 Ga18 Zn18 O99", "side_Å": 13.01, "film's_density_g/cm³": 6.1}, "site": "cell 2, site 107, an O that was chosen at random, apart from its cell's others", "cell's_gap_eV": {"r²SCAN": 1.25, "HSE06": 2.3, "DD-PBE0": 3.16, "HISS": 3.23, "HSE06, relaxed": 2.42}, "calculated_static_permittivity_in_the_correction": 13.8, "charges": [{"charge": "0", "starting_structures": "45", "it_is": "a peroxide ion", "bonds": ["O–O at 1.501 Å"], "its_anions": [{"atom": "O", "its_metals_(and_how_many_O_each_has)": "Ga at 2.05 Å (5 O), In at 2.49 Å (6 O), In at 2.60 Å (6 O)", "Bader_charge_e": -0.74}, {"atom": "O", "its_metals_(and_how_many_O_each_has)": "In at 2.15 Å (6 O), In at 2.21 Å (5 O)", "Bader_charge_e": -0.71}], "from_the_chosen_site_Å": 3.95, "film's_change": {"furthest_move": "O by 1.24 Å", "move_over_0.5_Å": "3 O, 1 Ga and 1 In", "bonds_broken": "2 Ga–O and 1 Zn–O", "bonds_made": "2 In–O, 1 Ga–O and 2 Zn–O"}, "atoms_within_3.5_Å_xyz": "O 0.43 0.60 -0.11; O -0.43 -0.60 0.11; In -0.76 -0.71 -2.01; Ga -0.74 2.27 0.07; In 0.82 -2.11 1.13; In 2.60 -0.21 -1.03; O 1.25 -1.62 -2.00; O -2.14 1.68 1.06; O 2.62 -1.27 0.81; O -0.36 -1.43 2.72; O -0.94 2.47 -1.76; O 0.65 3.08 0.98; O -2.77 -0.25 -1.81; In -2.22 0.28 2.62; Ga 2.15 2.21 1.55", "its_own_atoms'_wavenumbers_cm⁻¹": [852, 462, 408, 327, 196, 176], "formation_energy_eV": {"r²SCAN": 0.64, "HSE06": 0.79, "DD-PBE0": 0.78, "HISS": 0.73, "HSE06, relaxed": 0.79}, "to_add_for_a_free_energy_eV": {"against": "0.2 bar of O₂"}}, {"charge": "−1", "starting_structures": "10, of which 9 trapped their charge on other atoms", "its_anions": [{"atom": "O", "its_metals_(and_how_many_O_each_has)": "Ga at 1.94 Å (4 O), Ga at 1.98 Å (5 O), In at 2.29 Å (6 O)", "Bader_charge_e": -1.06, "spin": 0.43}], "atoms_with_at_least_0.1_of_the_hole's_spin": [{"atom": "O", "its_metals_(and_how_many_O_each_has)": "Zn at 1.99 Å (4 O), In at 2.08 Å (6 O), In at 2.10 Å (6 O)", "Bader_charge_e": -1.03, "spin": 0.44, "is_the_defect's_own_atom": false}, {"atom": "O", "its_metals_(and_how_many_O_each_has)": "Ga at 1.94 Å (4 O), Ga at 1.98 Å (5 O), In at 2.29 Å (6 O)", "Bader_charge_e": -1.06, "spin": 0.43, "from_the_first_Å": 2.27, "is_the_defect's_own_atom": true}], "from_the_chosen_site_Å": 5.83, "film's_change": {"furthest_move": "O by 0.66 Å", "move_over_0.5_Å": "1 O and 1 Ga", "bonds_broken": "1 Ga–O", "bonds_made": "1 In–O"}, "atoms_within_3.5_Å_xyz": "O 0.00 0.00 0.00; Ga -1.18 -1.33 -0.77; Ga 1.47 -1.24 0.49; O -0.23 0.93 2.06; In -1.25 1.86 0.48; O 0.33 -2.42 -0.57; O 2.52 0.14 1.26; O -2.66 1.01 -0.83; O -2.66 -1.49 0.24; O -1.53 -1.07 -2.59; O -0.33 3.07 -1.06; Zn -1.63 -0.21 2.90; O 2.71 1.16 -1.63; Ga 3.15 1.48 0.09; In 1.68 1.38 2.74", "formation_energy_eV": {"r²SCAN": 0.46, "HSE06": 0.78, "DD-PBE0": 0.43, "HISS": 0.53, "HSE06, relaxed": 0.72}, "of_which_the_images'_correction_in_r²SCAN_eV": 0.09, "the_hole_as_it_relaxed_in_HSE06_directly,_with_that_method's_lengths_and_spins": {"its_anions": [{"atom": "O", "its_metals_(and_how_many_O_each_has)": "Ga at 1.95 Å (4 O), Ga at 1.98 Å (5 O), In at 2.29 Å (6 O)", "spin": 0.47}], "atoms_with_at_least_0.1_of_the_hole's_spin": [{"atom": "O", "its_metals_(and_how_many_O_each_has)": "Ga at 1.95 Å (4 O), Ga at 1.98 Å (5 O), In at 2.29 Å (6 O)", "spin": 0.47, "is_the_defect's_own_atom": true}, {"atom": "O", "its_metals_(and_how_many_O_each_has)": "Zn at 2.00 Å (4 O), In at 2.08 Å (6 O), In at 2.09 Å (6 O)", "spin": 0.45, "from_the_first_Å": 2.2, "is_the_defect's_own_atom": false}], "from_the_chosen_site_Å": 5.84, "from_the_other_charges'_forms_Å": {"0": 3.5, "−2": 0.1}, "film's_change": {"furthest_move": "O by 0.60 Å", "move_over_0.5_Å": "1 O and 1 Ga", "bonds_broken": "1 Ga–O"}, "formation_energy_eV": {"HSE06, relaxed": 0.72}}}, {"charge": "−2", "starting_structures": "39", "it_is": "an oxide ion", "its_anions": [{"atom": "O", "its_metals_(and_how_many_O_each_has)": "Ga at 1.86 Å (4 O), Ga at 1.93 Å (5 O), In at 2.16 Å (6 O)", "Bader_charge_e": -1.32}], "from_the_chosen_site_Å": 5.73, "film's_change": {"furthest_move": "O by 1.05 Å", "move_over_0.5_Å": "3 O and 1 Ga", "bonds_broken": "1 Ga–O", "bonds_made": "2 In–O"}, "atoms_within_3.5_Å_xyz": "O 0.00 0.00 0.00; Ga -1.09 -1.24 -0.85; Ga 1.47 -1.19 0.40; In -1.05 1.82 0.49; O 0.37 -2.43 -0.65; O -0.23 1.35 2.41; O 2.54 0.20 1.17; O -2.53 1.05 -0.87; O -2.65 -1.53 0.06; Zn -1.46 -0.17 2.80; O -1.46 -1.05 -2.68; O -0.21 3.07 -1.12", "its_own_atoms'_wavenumbers_cm⁻¹": [612, 532, 229], "formation_energy_eV": {"r²SCAN": -0.66, "HSE06": -0.7, "DD-PBE0": -1.44, "HISS": -1.53, "HSE06, relaxed": -0.8}, "of_which_the_images'_correction_in_r²SCAN_eV": 0.37, "to_add_for_a_free_energy_eV": {"against": "0.2 bar of O₂", "100 °C": 0.39}}], "between_the_charges'_forms_in_r²SCAN_Å": {"0 and −1": 3.5, "0 and −2": 3.5, "−1 and −2": 0.1}, "levels_from_the_conduction_edge_eV": {"(0/−2)": {"r²SCAN": -0.65, "HSE06": -0.74, "DD-PBE0": -1.11, "HISS": -1.13, "HSE06, relaxed": -0.8}, "(0/−1)": {"r²SCAN": -0.17, "HSE06": -0.01, "DD-PBE0": -0.35, "HISS": -0.2, "HSE06, relaxed": -0.07}, "(−1/−2)": {"r²SCAN": -1.12, "HSE06": -1.48, "DD-PBE0": -1.87, "HISS": -2.06, "HSE06, relaxed": -1.52}}, "those_levels_over_the_valence_edge_eV": {"(0/−2)": {"r²SCAN": 0.6, "HSE06": 1.56, "DD-PBE0": 2.05, "HISS": 2.1, "HSE06, relaxed": 1.63}, "(0/−1)": {"r²SCAN": 1.07, "HSE06": 2.3, "DD-PBE0": 2.8, "HISS": 3.03, "HSE06, relaxed": 2.35}, "(−1/−2)": {"r²SCAN": 0.13, "HSE06": 0.82, "DD-PBE0": 1.29, "HISS": 1.17, "HSE06, relaxed": 0.9}}, "correlation_energy_U,_the_second_electron's_level_less_the_first's_eV": {"r²SCAN": -0.95, "HSE06": -1.48, "DD-PBE0": -1.52, "HISS": -1.86, "HSE06, relaxed": -1.45}, "stablest_of_these_charges_at_the_conduction_edge,_before_any_hop": {"r²SCAN": "−2", "HSE06": "−2", "DD-PBE0": "−2", "HISS": "−2", "HSE06, relaxed": "−2"}, "those_methods_agree_on_it": true, "notes": ["At charge 0, the film doesn't go back once the defect is undone, but in r²SCAN stays 0.09 eV over where it began.", "At charge −1, r²SCAN's search also reached a form that is 0.30 eV lower, but isn't counted, as it traps its charge on other atoms."], "note_on_the_runs": "A run of rough relaxations has up to four, with the time of all and the steps of the longest.", "run_times": ["rough r²SCAN relaxations of a search, in our DFT code, 36 runs (171 to 172 atoms): 148 to 1,624 s each on 4 vCPUs (AMD EPYC, Intel Xeon).", "relaxations with a learned potential, and not DFT, 2 runs (172 atoms): 6 to 8 s each on one shared H100.", "r²SCAN relaxation and single point, in our DFT code, 5 runs (171 to 172 atoms): 256 to 613 s each on 8 vCPUs (AMD EPYC, Intel Xeon).", "single points in HSE06, DD-PBE0, HISS, with the search for lower states, in our DFT code, 4 runs (171 to 172 atoms): 44 to 113 s each on one H100.", "HSE06 relaxation and single point, in our DFT code, 4 runs (172 atoms): 24 to 74 s each on one H100.", "r²SCAN force constants by finite differences, in our DFT code, 3 runs (171 to 172 atoms): 286 to 929 s each on 8 vCPUs (AMD EPYC, Intel Xeon).", "the molecule O₂ in each method, in our DFT code (2 atoms): 291 s on 8 vCPUs (AMD EPYC).", "rough r²SCAN relaxations of a search, in our DFT code (171 atoms): 37 s on 8 vCPUs (AMD EPYC).", "HSE06 relaxation and single point, in our DFT code (171 atoms): 21 s on one H200.", "single points in r²SCAN, HSE06, DD-PBE0, HISS, with the search for lower states, in our DFT code (171 atoms): 126 s on one H200.", "single points in HSE06, with the search for lower states, in our DFT code (171 atoms): 46 s on one H200."]}